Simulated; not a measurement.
{"series": "Ions by the loss of X from GePhX3, in the gas", "what_changes": "the ligand X", "about": "These values are gathered from the members' own records, and the series may have further members that aren't given here. A pair of members is compared in the methods that have both. The methods disagree on it if two put it in opposite orders, each by more than any stated margin, and it's otherwise too close to tell if one is within that margin. Signs are counted likewise. A percentage is null where the mean size is within the margin. Agreement between methods doesn't show that they're right.", "quantities": [{"quantity": "the threshold at 0 K of dissociative attachment, with the electron on what is lost, in eV", "methods_and_checks": ["A threshold is the least energy that an electron has to bring for the parts at rest, with no barrier or resonance calculated, and a negative one means that the step gives out energy. Single points in PySCF, in a triple-zeta basis with diffuse functions (quadruple zeta for CCSD(T)), on ωB97X-D3(BJ) structures, with a shared spin–orbit shift and, unless the value is vertical, zero-point energy. A member may never have been made. Each ion has the lowest form that any start reached. Other isomers weren't searched for, and may lie lower. Thresholds of attachment aren't checked against measurements."], "members": [{"member": "e⁻ + GeH3Ph → GeH2Ph + H⁻ (X = H)", "ωB97M-V": 2.73, "PBE0-D3(BJ)": 2.78, "r²SCAN-D4": 2.69, "B2GP-PLYP-D3(BJ)": 2.96, "CCSD(T)": 2.82}, {"member": "e⁻ + GePhCl3 → GePhCl2 + Cl⁻ (X = Cl)", "ωB97M-V": 0.39, "PBE0-D3(BJ)": 0.39, "r²SCAN-D4": 0.31, "B2GP-PLYP-D3(BJ)": 0.45}], "agreement": {"margin": 0.05, "all methods": {"on_each_member's_sign": {"agree": 2, "disagree": 0}, "on_each_pair's_order": {"agree": 1, "disagree": 0}}, "PBE0-D3(BJ) against ωB97M-V": {"on_each_member's_sign": {"agree": 2, "disagree": 0}, "on_each_pair's_order": {"agree": 1, "disagree": 0}, "mean_difference": 0.025, "mean_absolute_difference_as_percent_of_the_mean_size": 1.6, "mean_absolute_difference_in_changes_between_members_as_percent_of_their_mean_size": 2.1}, "r²SCAN-D4 against ωB97M-V": {"on_each_member's_sign": {"agree": 2, "disagree": 0}, "on_each_pair's_order": {"agree": 1, "disagree": 0}, "mean_difference": -0.06, "mean_absolute_difference_as_percent_of_the_mean_size": 3.8, "mean_absolute_difference_in_changes_between_members_as_percent_of_their_mean_size": 1.7}, "B2GP-PLYP-D3(BJ) against ωB97M-V": {"on_each_member's_sign": {"agree": 2, "disagree": 0}, "on_each_pair's_order": {"agree": 1, "disagree": 0}, "mean_difference": 0.145, "mean_absolute_difference_as_percent_of_the_mean_size": 9.3, "mean_absolute_difference_in_changes_between_members_as_percent_of_their_mean_size": 7.3}}}, {"quantity": "the threshold at 0 K of dissociative ionisation, in eV", "methods_and_checks": ["A threshold is the least energy that an electron has to bring for the parts at rest, with no barrier or resonance calculated, and a negative one means that the step gives out energy. Single points in PySCF, in a triple-zeta basis with diffuse functions (quadruple zeta for CCSD(T)), on ωB97X-D3(BJ) structures, with a shared spin–orbit shift and, unless the value is vertical, zero-point energy. A member may never have been made. Each ion has the lowest form that any start reached. Other isomers weren't searched for, and may lie lower. The check that follows covers only the members that are marked as within it. On 16 measured thresholds of dissociative ionisation (of halomethanes, three hydrides and three carbonyls), ωB97M-V is off by a mean of 0.25 eV (2.1%), which passes the limit of 3% that was set beforehand, as do its trends."], "members": [{"member": "e⁻ + GeH3Ph → GeH2Ph⁺ + H + 2 e⁻ (X = H)", "ωB97M-V": 10.26, "PBE0-D3(BJ)": 10.15, "r²SCAN-D4": 10.24, "B2GP-PLYP-D3(BJ)": 10.15, "CCSD(T)": 10.37}, {"member": "e⁻ + GePhCl3 → GePhCl2⁺ + Cl + 2 e⁻ (X = Cl)", "ωB97M-V": 11.19, "PBE0-D3(BJ)": 11.12, "r²SCAN-D4": 11.13, "B2GP-PLYP-D3(BJ)": 11.11}], "agreement": {"margin": 0.05, "all methods": {"on_each_member's_sign": {"agree": 2, "disagree": 0}, "on_each_pair's_order": {"agree": 1, "disagree": 0}}, "PBE0-D3(BJ) against ωB97M-V": {"on_each_member's_sign": {"agree": 2, "disagree": 0}, "on_each_pair's_order": {"agree": 1, "disagree": 0}, "mean_difference": -0.09, "mean_absolute_difference_as_percent_of_the_mean_size": 0.8, "mean_absolute_difference_in_changes_between_members_as_percent_of_their_mean_size": 4.3}, "r²SCAN-D4 against ωB97M-V": {"on_each_member's_sign": {"agree": 2, "disagree": 0}, "on_each_pair's_order": {"agree": 1, "disagree": 0}, "mean_difference": -0.04, "mean_absolute_difference_as_percent_of_the_mean_size": 0.4, "mean_absolute_difference_in_changes_between_members_as_percent_of_their_mean_size": 4.3}, "B2GP-PLYP-D3(BJ) against ωB97M-V": {"on_each_member's_sign": {"agree": 2, "disagree": 0}, "on_each_pair's_order": {"agree": 1, "disagree": 0}, "mean_difference": -0.095, "mean_absolute_difference_as_percent_of_the_mean_size": 0.9, "mean_absolute_difference_in_changes_between_members_as_percent_of_their_mean_size": 3.2}}}, {"quantity": "the threshold at 0 K of dissociative attachment, with the electron on what remains, in eV", "methods_and_checks": ["A threshold is the least energy that an electron has to bring for the parts at rest, with no barrier or resonance calculated, and a negative one means that the step gives out energy. Single points in PySCF, in a triple-zeta basis with diffuse functions (quadruple zeta for CCSD(T)), on ωB97X-D3(BJ) structures, with a shared spin–orbit shift and, unless the value is vertical, zero-point energy. A member may never have been made. Each ion has the lowest form that any start reached. Other isomers weren't searched for, and may lie lower. Thresholds of attachment aren't checked against measurements."], "members": [{"member": "e⁻ + GeH3Ph → GeH2Ph⁻ + H (X = H)", "ωB97M-V": 1.74, "PBE0-D3(BJ)": 1.7, "r²SCAN-D4": 1.67, "B2GP-PLYP-D3(BJ)": 1.77, "CCSD(T)": 1.78}, {"member": "e⁻ + GePhCl3 → GePhCl2⁻ + Cl (X = Cl)", "ωB97M-V": 0.89, "PBE0-D3(BJ)": 0.99, "r²SCAN-D4": 0.98, "B2GP-PLYP-D3(BJ)": 0.95}], "agreement": {"margin": 0.05, "all methods": {"on_each_member's_sign": {"agree": 2, "disagree": 0}, "on_each_pair's_order": {"agree": 1, "disagree": 0}}, "PBE0-D3(BJ) against ωB97M-V": {"on_each_member's_sign": {"agree": 2, "disagree": 0}, "on_each_pair's_order": {"agree": 1, "disagree": 0}, "mean_difference": 0.03, "mean_absolute_difference_as_percent_of_the_mean_size": 5.3, "mean_absolute_difference_in_changes_between_members_as_percent_of_their_mean_size": 16.5}, "r²SCAN-D4 against ωB97M-V": {"on_each_member's_sign": {"agree": 2, "disagree": 0}, "on_each_pair's_order": {"agree": 1, "disagree": 0}, "mean_difference": 0.01, "mean_absolute_difference_as_percent_of_the_mean_size": 6.1, "mean_absolute_difference_in_changes_between_members_as_percent_of_their_mean_size": 18.8}, "B2GP-PLYP-D3(BJ) against ωB97M-V": {"on_each_member's_sign": {"agree": 2, "disagree": 0}, "on_each_pair's_order": {"agree": 1, "disagree": 0}, "mean_difference": 0.045, "mean_absolute_difference_as_percent_of_the_mean_size": 3.4, "mean_absolute_difference_in_changes_between_members_as_percent_of_their_mean_size": 3.5}}}]}